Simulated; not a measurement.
{"material": "amorphous SiO₂/largely crystalline HfO₂ with an oxide layer of 75% Al and 25% Ba", "family": "dipole layers between amorphous silica and largely crystalline hafnia", "design": {"dopant": "Ba", "codopant": "Al", "share": 75}, "added_cations_1e14_per_cm2": {"Al": 5.44, "Ba": 1.81}, "method": "Learned potentials made this structure. NEP89 quenched the two films, and PET-MAD relaxed them, and then, with every mass set to 25 u, melted the middle of the stack at 5000 K, held it at 3200 K for 4.5 ps, cooled it to 1400 K in 9 ps and then to 100 K, and relaxed it. r²SCAN at 500 eV (PAW, Γ point, dipole correction) then relaxed it for up to 12 steps, towards 0.12 eV/Å. Atoms tagged 0 stayed where the potentials put them, and those tagged 2 moved as one body. The undoped stacks' and crystalline oxides' values were calculated beforehand in the DFT code, with the same PAW files. A threshold shift is the vacuum step of a blank, which is the same stack with a layer of HfO₂, less this stack's.", "check_against_measurements": "This method missed its check: for six elements, differences between mean shifts were 0.32 V off, where 0.25 was allowed and predicting no change gives 0.44. That supports a large change's direction, and not its size. The other quantities are unchecked. Measured with Al alone, in other stacks: +40 mV for each 10¹⁴/cm² (Suarez-Segovia et al., IEEE Electron Device Letters), and +0.12 V for 0.56 nm of its oxide (Zheng et al., IEEE Transactions on Electron Devices, 2022). No measured shift was compared for Ba.", "limits": "There is no silicon channel, gate metal or fixed charge, and the layer was put at the interface by hand. The potentials have no explicit long-range electrostatics. PET-MAD's energies favour large dipoles more than r²SCAN's do, so it probably exaggerates differences between layers. The slab's free faces can set its gap. The melt's height is fixed by an assumed volume for each oxide, which the added thickness mostly repeats.", "note": "This is one small glass. Its step scatters from glass to glass by 0.6 to 1.2 V, depending on the layer, so only the mean of many is a prediction. A state's shares are as the DFT code divides it among the atoms, and another division would give other shares.", "zero_of_the_shifts": "The blank only adds HfO₂ to HfO₂, which should shift nothing, yet its vacuum step lies 0.26 ± 0.05 V from that of the stack with no layer, for an unknown cause. So the zero of these shifts is unsure by about that much, and those from the blank were mostly more negative than the measured ones.", "threshold_shift_of_all_cells_V": {"mean": -0.43, "standard_error": 0.08, "cells": 127, "mean_from_the_stack_with_no_layer": -0.165}, "r2SCAN": {"vacuum_step_hafnia_less_silica_eV": -1.702, "slab_gap_eV": 4.195, "highest_filled_state_shares": {"O": 0.92, "Si": 0.04, "Hf": 0.0, "Al": 0.0, "Ba": 0.04}, "lowest_empty_state_shares": {"O": 0.39, "Si": 0.0, "Hf": 0.61, "Al": 0.0, "Ba": 0.0}, "threshold_shift_V": 0.6, "largest_force_left_eV_per_angstrom": 0.108, "dopants": {"Al": {"effective_coordination_number": 4.12, "oxygen_bond_angstrom": 1.783, "share_of_its_oxygens_on_Si": 0.43, "share_of_its_oxygens_on_Hf": 0.48}, "Ba": {"effective_coordination_number": 5.85, "oxygen_bond_angstrom": 2.819, "share_of_its_oxygens_on_Si": 0.67, "share_of_its_oxygens_on_Hf": 0.4}}, "Si_O_Si_bridges": 42, "oxygens_on_one_Si": 12, "O_O_bonds": 0}, "structure_from_the_learned_potentials": {"cell_angstrom": [10.5, 10.5, 29.0], "elements": "O Si O Si O O Si Si O Si O Si O O O O Si O O O O Si Si O O O Si O O O O O Si O O O O Si O O O O Si O O Si Si Si O O O Si O O Si O O O O O O Si Si O O O O O Si Si Si Si O O O O O Hf O Hf O Hf O O O O Hf O O O Hf O O O Hf Hf O O O O O Hf O O O Hf O O O O O Hf Hf Hf Hf Hf Hf O O Hf O O O O Hf Hf O Hf O O Hf O Hf O O O O Hf Hf Hf O O O O O Al Ba O O Al Ba O Al O Al Al O O O O O Al O", "tags": "1100011110000011101010000110011010101000100101000000110010011111111111001212111211112212122112111112212212221221121221222122121222221111221212111111111111111111111", "positions_angstrom": [[2.58, 0.314, 12.839], [7.752, 4.481, 11.696], [5.775, 4.204, 5.692], [0.482, 7.724, 6.335], [7.397, 4.171, 7.702], [2.358, 3.72, 10.091], [5.973, 0.848, 10.297], [3.66, 9.556, 12.716], [6.712, 4.18, 12.976], [7.151, 4.893, 6.255], [1.87, 5.605, 8.571], [2.647, 4.184, 8.581], [4.549, 8.046, 6.593], [10.038, 4.964, 7.567], [6.675, 2.195, 9.685], [6.956, 4.852, 10.321], [5.704, 5.93, 10.086], [0.224, 9.252, 5.791], [7.957, 7.628, 9.764], [6.677, 8.81, 7.706], [5.967, 1.114, 11.852], [1.114, 0.074, 6.243], [10.056, 5.0, 5.935], [2.691, 8.866, 8.496], [0.391, 0.531, 7.612], [2.811, 4.647, 12.707], [3.358, 3.953, 11.334], [0.072, 7.45, 7.911], [1.223, 1.496, 5.462], [10.129, 6.102, 10.06], [9.175, 0.719, 12.044], [8.544, 4.627, 5.431], [3.276, 9.869, 9.756], [0.797, 4.043, 5.455], [3.53, 2.381, 11.732], [3.434, 2.932, 5.746], [6.967, 10.074, 10.123], [5.918, 7.465, 7.224], [4.088, 4.281, 7.845], [10.306, 6.548, 5.453], [2.894, 8.502, 13.701], [8.363, 1.619, 7.797], [0.286, 5.98, 8.591], [0.836, 2.152, 11.834], [2.669, 10.062, 6.297], [9.004, 6.999, 10.85], [9.507, 0.617, 8.419], [7.537, 9.067, 9.052], [5.611, 6.534, 8.516], [2.092, 7.518, 6.283], [8.942, 9.605, 8.524], [4.738, 3.371, 6.649], [8.887, 3.308, 11.534], [9.888, 1.478, 9.741], [7.131, 2.637, 8.186], [1.788, 3.089, 7.709], [8.453, 5.944, 12.015], [5.706, 2.26, 7.419], [6.842, 6.506, 6.287], [9.579, 8.216, 11.72], [4.614, 0.302, 9.504], [9.794, 1.952, 11.269], [6.875, 3.42, 14.496], [5.699, 7.076, 11.172], [4.48, 4.896, 10.656], [3.595, 9.048, 11.152], [5.132, 9.703, 13.363], [2.159, 0.476, 10.241], [2.244, 1.372, 11.612], [2.068, 4.442, 14.19], [1.808, 2.898, 6.071], [3.081, 8.616, 6.931], [1.969, 0.172, 15.83], [1.958, 9.026, 23.565], [10.254, 2.898, 19.31], [5.458, 9.024, 23.561], [2.659, 2.346, 17.999], [0.125, 6.801, 19.448], [8.841, 7.924, 19.76], [3.709, 2.627, 23.127], [10.471, 3.504, 16.625], [3.686, 1.3, 19.338], [7.98, 9.938, 13.838], [7.621, 2.935, 18.136], [3.711, 4.096, 21.736], [7.21, 4.095, 21.745], [5.83, 4.176, 17.688], [1.967, 6.583, 23.509], [2.738, 5.708, 14.983], [0.208, 4.099, 21.748], [7.208, 2.622, 23.132], [5.35, 7.816, 19.419], [5.455, 0.167, 19.895], [8.958, 6.582, 23.516], [3.791, 6.382, 19.461], [1.802, 9.61, 17.658], [2.804, 7.723, 18.287], [1.624, 8.215, 16.037], [0.397, 0.657, 17.864], [1.962, 3.775, 23.557], [7.212, 1.37, 21.546], [5.538, 9.165, 17.97], [3.716, 6.624, 21.551], [0.201, 1.373, 21.55], [10.255, 5.948, 17.716], [5.461, 5.214, 22.033], [0.206, 9.345, 21.751], [7.211, 6.623, 21.554], [7.367, 5.423, 17.809], [3.707, 9.344, 21.744], [8.956, 3.774, 23.565], [9.301, 4.129, 18.204], [1.422, 2.045, 16.503], [3.71, 7.876, 23.138], [3.258, 6.974, 16.429], [0.208, 7.878, 23.145], [8.958, 5.214, 22.041], [1.862, 0.363, 19.898], [5.46, 1.33, 23.497], [7.208, 7.875, 23.141], [3.707, 1.37, 21.545], [7.088, 0.097, 17.923], [7.21, 9.342, 21.747], [5.46, 6.58, 23.511], [8.878, 9.403, 18.271], [0.207, 2.626, 23.135], [5.547, 5.287, 19.85], [5.459, 10.458, 22.028], [0.21, 6.625, 21.559], [8.956, 9.026, 23.569], [1.957, 10.462, 22.034], [5.456, 3.772, 23.558], [7.23, 6.722, 19.378], [7.321, 8.11, 17.822], [8.993, 0.394, 19.803], [8.988, 5.388, 19.914], [1.956, 1.334, 23.502], [8.957, 10.462, 22.035], [7.041, 1.457, 19.375], [1.961, 5.215, 22.035], [4.153, 5.488, 17.614], [8.954, 1.332, 23.508], [5.28, 2.577, 18.933], [1.917, 5.703, 19.916], [0.435, 4.571, 14.109], [1.674, 9.403, 14.622], [9.704, 6.849, 15.37], [2.31, 3.052, 14.981], [8.334, 4.0, 14.933], [9.32, 0.003, 14.992], [5.122, 6.683, 13.394], [0.335, 8.631, 18.61], [0.201, 1.243, 19.619], [0.025, 9.516, 13.971], [9.322, 9.628, 12.622], [9.916, 3.343, 14.931], [5.859, 3.986, 15.667], [6.751, 1.826, 14.373], [9.273, 9.413, 16.336], [10.047, 1.592, 14.998], [3.749, 10.271, 17.997], [6.476, 0.411, 13.352], [4.814, 8.143, 16.342]]}, "structure_after_r2SCAN": {"cell_angstrom": [10.5, 10.5, 29.0], "elements": "O Si O Si O O Si Si O Si O Si O O O O Si O O O O Si Si O O O Si O O O O O Si O O O O Si O O O O Si O O Si Si Si O O O Si O O Si O O O O O O Si Si O O O O O Si Si Si Si O O O O O Hf O Hf O Hf O O O O Hf O O O Hf O O O Hf Hf O O O O O Hf O O O Hf O O O O O Hf Hf Hf Hf Hf Hf O O Hf O O O O Hf Hf O Hf O O Hf O Hf O O O O Hf Hf Hf O O O O O Al Ba O O Al Ba O Al O Al Al O O O O O Al O", "tags": "1100011110000011101010000110011010101000100101000000110010011111111111001212111211112212122112111112212212221221121221222122121222221111221212111111111111111111111", "positions_angstrom": [[2.485, 0.226, 12.842], [7.7, 4.463, 11.622], [5.775, 4.204, 5.692], [0.482, 7.724, 6.335], [7.397, 4.171, 7.702], [2.345, 3.662, 10.063], [5.93, 0.831, 10.251], [3.627, 9.493, 12.684], [6.599, 4.125, 12.822], [7.151, 4.893, 6.255], [1.87, 5.605, 8.571], [2.647, 4.184, 8.581], [4.549, 8.046, 6.593], [10.038, 4.964, 7.567], [6.673, 2.175, 9.679], [6.944, 4.843, 10.235], [5.682, 5.91, 10.067], [0.224, 9.252, 5.791], [7.938, 7.617, 9.741], [6.677, 8.81, 7.706], [5.818, 1.079, 11.798], [1.114, 0.074, 6.243], [10.056, 5.0, 5.935], [2.691, 8.866, 8.496], [0.391, 0.531, 7.612], [2.716, 4.694, 12.602], [3.324, 3.916, 11.307], [0.072, 7.45, 7.911], [1.223, 1.496, 5.462], [10.108, 6.076, 10.053], [9.03, 0.711, 11.856], [8.544, 4.627, 5.431], [3.258, 9.88, 9.732], [0.797, 4.043, 5.455], [3.441, 2.364, 11.801], [3.434, 2.932, 5.746], [6.924, 10.05, 10.12], [5.918, 7.465, 7.224], [4.088, 4.281, 7.845], [10.306, 6.548, 5.453], [2.811, 8.442, 13.628], [8.363, 1.619, 7.797], [0.286, 5.98, 8.591], [0.762, 2.098, 11.862], [2.669, 10.062, 6.297], [8.966, 6.964, 10.823], [9.507, 0.617, 8.419], [7.537, 9.067, 9.052], [5.611, 6.534, 8.516], [2.092, 7.518, 6.283], [8.942, 9.605, 8.524], [4.738, 3.371, 6.649], [8.856, 3.314, 11.486], [9.943, 1.539, 9.681], [7.131, 2.637, 8.186], [1.788, 3.089, 7.709], [8.394, 5.917, 11.982], [5.706, 2.26, 7.419], [6.842, 6.506, 6.287], [9.537, 8.171, 11.706], [4.582, 0.31, 9.432], [9.749, 1.958, 11.21], [6.696, 3.424, 14.366], [5.676, 7.027, 11.181], [4.47, 4.846, 10.646], [3.604, 9.05, 11.112], [5.05, 9.694, 13.383], [2.142, 0.468, 10.254], [2.175, 1.341, 11.637], [1.845, 4.464, 14.002], [1.808, 2.898, 6.071], [3.081, 8.616, 6.931], [1.793, 0.278, 15.628], [1.693, 9.043, 23.255], [9.877, 2.924, 19.019], [5.193, 9.04, 23.251], [2.416, 2.441, 17.814], [-0.134, 6.82, 19.138], [8.585, 7.94, 19.489], [3.444, 2.643, 22.817], [10.305, 3.596, 16.379], [3.447, 1.326, 19.066], [7.867, 9.956, 13.69], [7.328, 2.974, 17.806], [3.446, 4.113, 21.426], [6.945, 4.111, 21.435], [5.539, 4.22, 17.458], [1.702, 6.6, 23.199], [2.349, 5.778, 14.813], [-0.057, 4.116, 21.438], [6.942, 2.638, 22.822], [5.091, 7.836, 19.126], [5.232, 0.18, 19.593], [8.692, 6.599, 23.206], [3.521, 6.411, 19.145], [1.538, 9.688, 17.434], [2.546, 7.778, 18.018], [1.4, 8.342, 15.794], [0.143, 0.739, 17.59], [1.697, 3.791, 23.247], [6.947, 1.386, 21.235], [5.303, 9.218, 17.7], [3.451, 6.641, 21.241], [-0.065, 1.39, 21.24], [9.95, 6.022, 17.399], [5.196, 5.23, 21.723], [-0.059, 9.361, 21.441], [6.946, 6.639, 21.244], [7.075, 5.456, 17.529], [3.442, 9.361, 21.434], [8.691, 3.79, 23.255], [8.998, 4.184, 17.87], [1.221, 2.124, 16.299], [3.444, 7.892, 22.828], [3.006, 7.102, 16.149], [-0.057, 7.894, 22.834], [8.693, 5.231, 21.731], [1.594, 0.384, 19.594], [5.194, 1.347, 23.187], [6.943, 7.891, 22.831], [3.442, 1.386, 21.235], [6.859, 0.137, 17.611], [6.945, 9.358, 21.437], [5.194, 6.597, 23.2], [8.63, 9.402, 18.006], [-0.058, 2.643, 22.825], [5.274, 5.292, 19.537], [5.194, 10.475, 21.718], [-0.055, 6.642, 21.249], [8.691, 9.042, 23.259], [1.692, 10.478, 21.724], [5.19, 3.789, 23.248], [6.966, 6.759, 19.081], [7.065, 8.146, 17.552], [8.74, 0.403, 19.516], [8.724, 5.409, 19.602], [1.691, 1.351, 23.192], [8.691, 10.478, 21.725], [6.807, 1.491, 19.056], [1.696, 5.232, 21.725], [3.896, 5.562, 17.297], [8.689, 1.348, 23.198], [5.036, 2.594, 18.674], [1.653, 5.717, 19.607], [0.226, 4.537, 13.811], [1.58, 9.547, 14.378], [9.706, 6.908, 14.968], [2.146, 3.087, 14.77], [8.132, 4.032, 14.833], [9.204, 0.037, 14.82], [4.961, 6.492, 13.345], [0.091, 8.669, 18.376], [-0.083, 1.298, 19.329], [-0.079, 9.622, 13.771], [9.186, 9.644, 12.473], [9.715, 3.38, 14.715], [5.6, 4.053, 15.404], [6.599, 1.827, 14.306], [9.136, 9.402, 16.11], [9.855, 1.645, 14.798], [3.503, 10.31, 17.731], [6.359, 0.405, 13.296], [4.616, 8.187, 16.08]]}, "run_times": ["melt and quench of 2 cells with the learned potential PET-MAD, 64 runs (163 atoms): 2,420 to 5,878 s each on 4 vCPUs (AMD EPYC, Intel Xeon).", "r²SCAN relaxation, 127 runs (163 atoms): 106 to 1,000 s each on 16 vCPUs (AMD EPYC, Intel Xeon).", "HSE06 single point, 4 runs (163 atoms): 404 to 1,352 s each on 16 vCPUs (AMD EPYC, Intel Xeon)."]}